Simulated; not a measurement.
{"formula": "Li5Au5Ge2", "space_group": "R-3m", "property": "plasma frequency and Fermi velocity", "method": {"name": "r²SCAN", "program": "The DFT code and BoltzTraP2 26.3.1", "known_error": "In our tests on 28 metals, its plasma frequencies missed the measured ones by 13% in the median and were mostly too high, most of all in the magnets Fe and FeSn, at 1.7 and 2.6 times the measured."}, "notes": ["BoltzTraP2 interpolated the bands from 968 irreducible k-points. The sums over the Fermi surface are at 300 K, without spin–orbit coupling. The plasma frequency is Drude's, unscreened. All electrons are taken to have one mean free path λ, which isn't calculated. Correlations that make electrons heavier are left out."], "values": {"plasma_frequency_eV": 4.63, "rms_fermi_velocity_1e5_m_per_s": 6.72, "resistivity_times_mean_free_path_1e-16_ohm_m2": 17.9, "lowest_plasma_frequency_eV": 2.76, "highest_plasma_frequency_eV": 5.33, "resistivity_times_mean_free_path_along_best_axis_1e-16_ohm_m2": 14.5, "resistivity_times_mean_free_path_along_worst_axis_1e-16_ohm_m2": 34.5}, "structure": {"cell": {"a": 4.425, "c": 35.105}, "sites": [["Li", "3a", 0, 0, 0], ["Li", "6c", 0, 0, 0.1965], ["Li", "6c", 0, 0, 0.2767], ["Au", "3b", 0, 0, 0.5], ["Au", "6c", 0, 0, 0.0975], ["Au", "6c", 0, 0, 0.353], ["Ge", "6c", 0, 0, 0.4279]], "relaxed_in": "r²SCAN", "starting_structure": "a calculated one from the Alexandria database"}, "ground_state": {"method": "r²SCAN", "program": "dft", "energy_above_hull_meV_per_atom": 4, "magnetic_order": "none"}, "notes_on_the_results": {"notes": ["The plasma frequency is 5.33 eV in the ab plane and 2.76 along c, with a root mean square of 4.63. On their own k-mesh, these sums have 0.30 states per eV and atom at the Fermi level.", "The resistivity times λ is 14.5 × 10⁻¹⁶ Ω m² in the ab plane and 34.5 along c, with a harmonic mean of 17.9."]}, "run_times": {"this_property": ["r²SCAN single point with band energies, 7 runs (12 atoms, 338 k-points): from 9 s (bands at 49 k-points) to 43 s (bands at 968 k-points) on 16 vCPUs (Intel Xeon), summing to 2.5 min.", "BoltzTraP2, band interpolation and Boltzmann transport, 4 runs (12 atoms, 6 bands): from 9 s (49 irreducible k-points) to 14 s (968 irreducible k-points) on 4 vCPUs (AMD EPYC), summing to 47 s.", "Together these used 43 vCPU-minutes."]}}